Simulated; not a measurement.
{"formula": "BiRhS", "space_group": "P2_13", "property": "point defect", "of": {"defect": "Cl on S's site"}, "method": {"name": "HSE06 supercell at one k-point, with the atoms held where r²SCAN left them after a search in PBEsol, and corrected for its size", "program": "VASP 6.6.1, with our DFT code for the band gap and the permittivities, our DFT code for the step to the valence-band top, and pydefect 0.10.1 for the correction", "known_error": "Twenty donors' levels were 0.13 eV from measured ones on average, but the eight deeper than 0.1 eV were 0.3 off and the worst 1.2. Any check of this hybrid's levels against measurement, here or in the notes, used r²SCAN's step from the supercell's highest filled level to the valence-band top. None was repeated with the hybrid's own step, which is used here. That step is calculated in our DFT code, and is taken to be the same in VASP."}, "notes": ["Charges from +1 to −1 were calculated, in a supercell of 48 atoms whose images lie 10.7 Å apart. There, at one mean-value k-point, away from Γ, VASP relaxed eight defect structures with PBEsol, and then, with r²SCAN, the best at each charge that the defect held. A relaxation stops, often at its first step in the second functional, once it is predicted to gain under 4 meV more in the first or 8 meV in the second, and that gain is counted. One that runs out of steps may have up to 50 meV left. The size correction (after Kumagai and Oba) uses a static permittivity of 32.", "Only the nearest neighbours are listed, so longer bonds may be left out.", "A shallow level's depth isn't the hybrid's own, since the model takes its mass and permittivity from the study in r²SCAN.", "The remaining notes are on the crystal's structure and ground state.", "Without spin–orbit coupling, the gap in r²SCAN of a compound of Pb, Bi or Po can be far wider than the real one, as it is in PbTe and Bi₂Te₃.", "With spin–orbit coupling a gap in r²SCAN is usually too narrow, so it needn't be nearer the real one than the gap without."], "caution": "Some of these results are doubtful; see the notes after them.", "structure": {"cell": {"a": 6.183}, "sites": [["Bi", "4a", 0.3723, 0.3723, 0.3723], ["Rh", "4a", 0.0205, 0.0205, 0.0205], ["S", "4a", 0.6185, 0.6185, 0.6185]], "relaxed_in": "r²SCAN", "starting_structure": "a calculated one from the Materials Project"}, "values": {"host_band_gap_eV": 0.94, "stable_charges": null, "transition_levels": [{"charges": "+1/0", "above_valence_band_eV": 0.94, "below_conduction_band_eV": 0.0, "kind": "shallow donor"}]}, "ground_state": {"method": "r²SCAN", "program": "our DFT code", "energy_above_hull_meV_per_atom": 0, "magnetic_order": "none"}, "notes_on_the_results": {"notes": ["VASP then ran HSE06 on two of the defect's structures and on the perfect cell, with the atoms held. Those are the states that were stable in r²SCAN or might become so, and the hybrid hasn't tested any other charge. The valence-band top is the perfect cell's highest level, moved by HSE06's own step from its k-point to the true top, and the gap of 0.9 eV is HSE06's by our DFT code. These values leave out spin–orbit coupling, which narrows the ground state's gap by 0.14 eV. The step from the perfect cell's highest filled level to the valence-band top is 0.35 eV, by two HSE06 runs in our DFT code on r²SCAN's structures: the perfect supercell at its one k-point, and the crystal's own cell on a k-mesh. Having only one k-point shifts that level, usually downwards through the exact exchange, and counting the step from it cancels that error.", "The level (+1/0) is shallow: no deeper state of its electron was found, and a hydrogen-like model with a calculated band mass of 0.66 free-electron masses binds it by under 0.01 eV.", "Counting from the valence-band top, the study from r²SCAN's energies, in the same gap, has (+1/0) shallow, under 0.01 eV from the conduction-band bottom by a hydrogen-like model.", "At a charge of +1, it has 3 Rh at 2.53 to 2.59 Å and 1 Bi at 2.79 Å, where S had 3 Rh at 2.47 Å and 1 Bi at 2.64 Å.", "In HSE06 some of the charge is in a band at a charge of 0, so that state is left out.", "This method can miss carriers that trap themselves on low-spin Co in its oxides, so it may miss one on Rh here, and a shallow level may in truth be deep. At a charge of −1 the extra electrons spread widely from each of the search's usual starting structures that settled in PBEsol, whose conduction band lies too low. So four distorted starting structures were relaxed again at a k-point where that band lies 0.15 eV higher. None gave a settled structure with those electrons localised in the gap. A DX centre isn't ruled out.", "These further numbers aren't settled. A state at a charge of 0 isn't counted, since some of the charge is in a band. If it is counted, then by HSE06's own states, at +1 and 0, (+1/0) lies 0.22 eV below the conduction-band bottom. The energy of so spread an electron depends on the cell. At its one k-point, the perfect crystal's lowest empty level lies 0.05 eV above the conduction-band bottom, and the electron gains up to 0.14 eV by exchange with itself.", "This study doesn't settle the stable charges, so no value is given for them."]}, "run_times": {"this_property": ["Our DFT code, HSE06 single point with band energies (12 atoms, 54 k-points, bands at 4 k-points): 71 s on 16 vCPUs (AMD EPYC).", "Our DFT code, HSE06 single point (12 atoms, 54 k-points): 29 s on 16 vCPUs (AMD EPYC).", "Our DFT code, r²SCAN single point with band energies (12 atoms, 5×5×5 k-mesh, bands at 4 k-points): 12 s on 4 vCPUs (AMD EPYC).", "Our DFT code, r²SCAN DFPT Γ-point phonons, permittivity and Born charges with their ground state (12 atoms, 5×5×5 k-mesh, further k-points of its own for the field's response): 50 s on 16 vCPUs (AMD EPYC).", "pydefect, finite-size charge corrections, 8 runs: 2 s each on 4 vCPUs, summing to 16 s.", "Our DFT code, HSE06 single point of the perfect supercell for the step to the valence-band top (48 atoms, 1 k-point): 71 s on 16 vCPUs (Intel Xeon).", "Our DFT code, HSE06 single point with band edges for the step to the valence-band top (12 atoms, 64 k-points): 2.8 min on 16 vCPUs (Intel Xeon).", "Its runs, timed or not, include those on the perfect crystal, and the semilocal search for the defect's structures."]}}